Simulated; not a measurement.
{"formula": "ZrH", "space_group": "P4_2/mmc", "property": "phonon spectrum", "method": {"name": "harmonic phonons by finite displacements in r²SCAN", "program": "Our DFT code for the forces and phonopy 4.13 for the interpolation, with our own scripts for the force constants and sums", "known_error": "In our tests on crystals that r²SCAN makes metals without moments, the entropy at 298 K was typically 2% from the measured one and at worst 13% too low (13 crystals), the highest optical frequency at Γ, without any longitudinal shift, typically 4% and at worst 14% (14), and the zone's boundary wasn't tested."}, "notes": ["The force constants are from frozen waves at 10 distinct wavevectors, on a superlattice that is at least 12 Å across.", "The electrons are smeared by 0.15 eV, which weakens any anomaly that comes from the Fermi surface.", "The sums over the modes are given whether or not the crystal survives to each temperature, and leave out anharmonicity, thermal expansion and the electrons' part.", "The k-points can move a metal's low modes far: in our tests a denser mesh raised one by half in one metal, and made a large imaginary one real in another.", "An instability that the Fermi surface causes between the calculated wavevectors could be missed, as could a weak one to a uniform strain.", "The Debye temperature is that of a Debye spectrum with the same mean frequency, and can lie far from the usual one, which rests on the sound waves.", "The dispersion's lines are in the reciprocal axes of the conventional cell, and run from Γ up to the wave that doubles the primitive cell. A point with * is interpolated, which is least sure for the lowest branches, and can make a real mode imaginary."], "structure": {"cell": {"a": 3.247, "c": 4.973}, "sites": [["Zr", "2c", 0, 0.5, 0], ["H", "2e", 0, 0, 0.25]], "relaxed_in": "r²SCAN", "starting_structure": "a measured one, of the deuterated compound, from the Crystallography Open Database"}, "values": {"has_imaginary_modes": false, "highest_frequency_cm-1": 1330, "optical_frequencies_at_gamma_cm-1": [150, 150, 168, 1185, 1189, 1189, 1258, 1258, 1317], "frequencies_at_zone_boundary_cm-1": {"X": [75, 91, 122, 152, 155, 224, 1170, 1186, 1233, 1258, 1266, 1285], "R": [88, 104, 111, 144, 173, 250, 1160, 1182, 1209, 1272, 1275, 1312], "Z": [90, 90, 107, 107, 171, 171, 1176, 1176, 1261, 1261, 1268, 1268], "M": [137, 137, 157, 181, 201, 276, 1179, 1179, 1240, 1269, 1269, 1279], "A": [146, 146, 152, 152, 239, 239, 1165, 1165, 1267, 1267, 1277, 1277]}, "dispersion_cm-1": {"(ζ, 0, 0)": {"ζ = 0": [0, 0, 0, 150, 150, 168, 1185, 1189, 1189, 1258, 1258, 1317], "ζ = 1/8*": [14, 24, 70, 143, 154, 176, 1182, 1188, 1192, 1253, 1258, 1323], "ζ = 1/4*": [35, 54, 124, 125, 173, 185, 1176, 1187, 1206, 1244, 1258, 1327], "ζ = 3/8*": [59, 92, 104, 146, 175, 208, 1172, 1186, 1235, 1237, 1258, 1312], "ζ = 1/2": [75, 91, 122, 152, 155, 224, 1170, 1186, 1233, 1258, 1266, 1285]}, "(ζ, ζ, 0)": {"ζ = 0": [0, 0, 0, 150, 150, 168, 1185, 1189, 1189, 1258, 1258, 1317], "ζ = 1/8*": [37, 63, 80, 136, 161, 177, 1178, 1179, 1205, 1247, 1260, 1326], "ζ = 1/4": [98, 119, 135, 141, 158, 200, 1170, 1170, 1221, 1236, 1269, 1328], "ζ = 3/8*": [137, 138, 146, 173, 181, 252, 1174, 1193, 1199, 1261, 1277, 1304], "ζ = 1/2": [137, 137, 157, 181, 201, 276, 1179, 1179, 1240, 1269, 1269, 1279]}, "(0, 0, ζ)": {"ζ = 0": [0, 0, 0, 150, 150, 168, 1185, 1189, 1189, 1258, 1258, 1317], "ζ = 1/8*": [25, 25, 56, 146, 146, 172, 1187, 1187, 1193, 1258, 1258, 1314], "ζ = 1/4*": [50, 50, 106, 136, 136, 179, 1182, 1182, 1214, 1260, 1260, 1306], "ζ = 3/8*": [74, 74, 121, 121, 146, 181, 1178, 1178, 1241, 1261, 1261, 1290], "ζ = 1/2": [90, 90, 107, 107, 171, 171, 1176, 1176, 1261, 1261, 1268, 1268]}}, "density_of_states": {"bin_width_cm-1": 100, "percent_of_modes": [7, 36, 7, 0, 0, 0, 0, 0, 0, 0, 0, 17, 26, 7]}, "mean_frequency_cm-1": 690, "mean_frequency_by_element_cm-1": {"Zr": 150, "H": 1230}, "debye_temperature_of_the_mean_frequency_K": 1323, "widest_gap_cm-1": 884, "branch_groups": [{"branches": 6, "range_cm-1": [0, 276], "kinetic_energy_percent": {"Zr": 100}}, {"branches": 6, "range_cm-1": [1160, 1330], "kinetic_energy_percent": {"H": 100}}], "zero_point_energy_meV_per_atom": 128.3, "vibrational_free_energy_meV_per_atom": {"50 K": 128, "100 K": 126, "200 K": 116, "298 K": 99, "600 K": 24, "1000 K": -119}, "vibrational_entropy_J_per_K_mol_atoms": {"50 K": 1.7, "100 K": 6.2, "200 K": 13.3, "298 K": 18.2, "600 K": 29.2, "1000 K": 39.6}, "isochoric_heat_capacity_J_per_K_mol_atoms": {"50 K": 4.0, "100 K": 8.7, "200 K": 11.5, "298 K": 13.1, "600 K": 18.6, "1000 K": 22.1}, "isochoric_specific_heat_at_298_K_J_per_g_K": 0.284, "mean_on_site_force_constant_N_per_m": {"Zr": 159, "H": 90}, "rms_displacement_along_one_axis_at_298_K_Å": {"Zr": 0.081, "H": 0.133}, "rms_displacement_along_one_axis_at_0_K_Å": {"Zr": 0.038, "H": 0.119}, "rms_displacement_by_axis_at_298_K_Å": {"Zr": {"c": 0.079, "perpendicular to c": 0.082}, "H": {"c": 0.131, "perpendicular to c": 0.135}}}, "ground_state": {"method": "r²SCAN", "program": "our DFT code", "energy_above_hull_meV_per_atom": 0, "magnetic_order": "none"}, "repeats": [{"of": "harmonic phonons", "report": ["VASP repeated the harmonic phonons with r²SCAN, on our DFT code's structure, at 9 of its 10 wavevectors, Γ among them. The other wavevectors have our DFT code's force constants, corrected by the difference between the codes.", "Stability of the harmonic phonons in r²SCAN: no mode is imaginary at the wavevectors that were calculated, and the interpolation finds none between them, though it can miss a weak instability to a uniform strain.", "At Γ the optical modes are at 150 (×2), 169, 1184, 1188 (×2), 1256 (×2) and 1317 cm⁻¹. The whole spectrum's top is 1330 cm⁻¹.", "On the zone's boundary, where a wave doubles the cell, the lowest mode at each point is 75 cm⁻¹ at X, 88 cm⁻¹ at R, 90 cm⁻¹ at Z, 137 cm⁻¹ at M and 146 cm⁻¹ at A. The softest has 99% of its kinetic energy on Zr, and moves the atoms mostly perpendicular to c. Zr moves furthest.", "Branches, with each element's share of their kinetic energy: 6 from 0 to 276 cm⁻¹ (100% Zr); 6 from 1159 to 1330 cm⁻¹ (100% H). The gap between them is 883 cm⁻¹ wide, and the frequency of its upper edge is 4.19 times that of its lower edge.", "The mean frequency is 689 cm⁻¹. By element it is 150 for Zr and 1229 for H. At 298 K the root-mean-square displacement along one axis, averaged over all directions, is 0.081 Å for Zr and 0.133 Å for H.", "The zero-point energy is 128.2 meV per atom, and the vibrational free energy, with it, is 99 meV per atom at 298 K, 24 at 600 K and −119 at 1000 K. At 298 K the entropy is 18.2 and the heat capacity at constant volume 13.1 J/(K·mol of atoms), which is 53% of 3R. These leave out anharmonicity, thermal expansion and the electrons' part.", "For this check both codes moved the atoms by about 0.025 Å, and not the first run's 0.003, so our test by energy that the electrons kept their state is looser. VASP's energy at rest isn't tested, since the codes' energies can't be compared. An instability that VASP would find at a wavevector that it didn't repeat can be missed.", "VASP repeated the forces on our DFT code's structure, and only at some wavevectors, by which our DFT code's were corrected at the rest."], "run_times": {"this_calculation": ["Our DFT code, r²SCAN single point, 21 runs: from 21 s (4 atoms, 4,000 k-points) to 1.8 min (16 atoms, 1,000 k-points) on 16 vCPUs (Intel Xeon), summing to 21 min.", "phonopy, phonon spectrum and thermal properties from given force constants (4 atoms): 1 s on 4 vCPUs (AMD EPYC)."]}}], "notes_on_the_results": {"notes": ["The zone's boundary is listed only where a wave doubles the cell. The softest mode there has 99% of its kinetic energy on Zr, and moves the atoms mostly perpendicular to c. Zr moves furthest."]}, "run_times": {"this_property": ["Our DFT code, r²SCAN single point (4 atoms, 4,000 k-points): 18 s on 4 vCPUs (Intel Xeon).", "Our DFT code, r²SCAN single point, 25 runs: from 20 s (4 atoms, 4,000 k-points) to 1.7 min (16 atoms, 1,000 k-points) on 16 vCPUs (Intel Xeon), summing to 26 min.", "phonopy, phonon spectrum and thermal properties from given force constants (4 atoms): 1 s on 4 vCPUs (AMD EPYC).", "phonopy, phonon density of states from given force constants (4 atoms): 1 s on 4 vCPUs (AMD EPYC).", "phonopy, phonon dispersion from given force constants (4 atoms): 1 s on 4 vCPUs (AMD EPYC).", "Together these used 6.8 vCPU-hours."]}}